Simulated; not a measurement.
{"formula": "Ag4Sb3Te8", "space_group": "C2/m", "property": "electric field gradients and quadrupole couplings", "method": {"name": "r²SCAN+rVV10", "program": "dft", "known_error": "In our tests on 74 crystals, 83 quadrupole couplings of various elements lay typically 10% from the measured ones, and within 25% four times in five, though small ones can be far off."}, "notes": ["Spin–orbit coupling is left out, which can move the gradients at and beside Sb and Te. In our tests it moved some heavy elements' by next to nothing, and Bi's in Bi₂Se₃ by over half."], "caution": "Some of these results are doubtful; see the notes after them.", "values": {"sites": null}, "structure": {"cell": {"a": 11.889, "b": 11.808, "c": 8.459, "beta": 134.47}, "sites": [["Ag", "2a", 0, 0, 0], ["Ag", "2c", 0, 0, 0.5], ["Ag", "4e", 0.25, 0.25, 0], ["Sb", "2d", 0, 0.5, 0.5], ["Sb", "4f", 0.25, 0.25, 0.5], ["Te", "4g", 0, 0.2324, 0], ["Te", "4h", 0, 0.2438, 0.5], ["Te", "4i", 0.227, 0, 0.9935], ["Te", "4i", 0.2961, 0, 0.5981]], "relaxed_in": "r²SCAN+rVV10", "starting_structure": "a calculated one from the Alexandria database"}, "ground_state": {"method": "r²SCAN+rVV10", "program": "dft", "energy_above_hull_meV_per_atom": 69, "magnetic_order": "none"}, "notes_on_the_results": {"notes": ["The gradients are for atoms at rest. Vzz is the tensor's principal value of largest size, in 10²¹ V/m², and η its asymmetry. C_Q is the size of eQVzz/h, for ¹²¹Sb, which has spin 5/2 and Q = −543 mb (Stone, IAEA, INDC(NDS)-0833, 2021). A site's number counts its element's sites in the structure's order. None is given as a value, since a gradient at Sb didn't settle.", "At Sb1, Vzz = −2.38 at 90° to its shortest bond (to Te) and η = 0.09, so ¹²¹Sb has C_Q = 31.3 MHz and its highest NQR line at 9.37 MHz. A coarser mesh of k-points changes it by 6%.", "The gradient at Sb2 didn't settle, since its Vzz of about +2.11 changes by 1.59 on a coarser mesh of k-points.", "By Löwdin's projections, Sb1's p orbital along the axis of Vzz holds 0.95 electrons, and the two across it 0.91 each on average. These counts move charge from anions to cations, so they compare only between sites with like neighbours, and to about 0.03 electron. In our tests an imbalance of under 0.2 electron followed the gradient poorly.", "Vzz at other sites: Ag1 +6.07, Ag2 +0.94, Ag3 −0.55, Te1 +20.1, Te2 +22.7 (with η = 0.98, so of unsure sign), Te3 −5.87 (with η = 0.82, so of unsure sign), Te4 −42.8. Vzz at Ag3 is unsure, since it changes much with the k-points.", "At another element's site that isn't called unsure, a coarser mesh of k-points may change the gradient by up to a quarter, or by 0.04 × 10²¹ V/m² where it is small."]}, "run_times": {"this_property": ["r²SCAN+rVV10 single point with electric field gradients, 2 runs (15 atoms): 38 s (200 k-points) and 73 s (8×8×8 k-mesh) on 16 vCPUs (Intel Xeon).", "r²SCAN+rVV10 single point (15 atoms, 200 k-points): 42 s on 16 vCPUs (Intel Xeon).", "Together these used 41 vCPU-minutes."]}}